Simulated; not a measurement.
{"fragment": "ZnI", "formula": "ZnI", "face": "Cu(111)", "about": "Part of a network of reactions for the thermal atomic layer deposition of Cu on itself. The slab was cut from the crystal at rev-vdW-DF2's lattice (a = 3.608 Å), and is 6.2 Å thick, with its lowest 50% of atoms held. In rev-vdW-DF2's tests of this slab with Cl, CO and an adatom, a finer k-mesh than the energies' moved an energy of adsorption by up to 0.02 eV (1.4%), a wider cell (where the site was the same) by 0.03 eV (2.2%), and more held layers by 0.04 eV (3.0%), where the percentages are of those energies' mean size.", "method": "Plane-wave PAW DFT. rev-vdW-DF2 made the structures and vibrations, from starts that learned potentials proposed, and r²SCAN+rVV10, optB88-vdW and RPBE are single points on those structures. optB88-vdW is close kin to rev-vdW-DF2, so their agreement shows little, and RPBE has no dispersion, so it binds large fragments too weakly. A star marks what is adsorbed. Each fragment is alone in its cell on a clean face, where a film that grows is crowded and rough. Energies are electronic, with no zero-point energy unless they say so. The slab is Cu64, with its lowest 32 atoms held, in a cell of 0.90 nm² by 25 Å, with a dipole correction. Its k-mesh is 2×2 shifted for structures and 4×4 shifted for energies, which are extrapolated from a Gaussian smearing of 0.2 eV. Each energy had a search for lower electronic states. rev-vdW-DF2's also tested for a magnet, and the other methods have spin only where it found one. Free molecules and solids were relaxed in rev-vdW-DF2 too, in cells and meshes of their own, and each method has one cutoff for them and the slab. Atoms count as bonded within 1.22 times the sum of their covalent radii plus 0.1 Å, and hollows of different stacking aren't told apart. Wavenumbers are with the slab held still, so by the reduced mass the stretch of a bond to one of its atoms is too low, by up to about half where that atom is much the lighter.", "search": "The learned potential PET-MAD relaxed 40 starts, which were made by docking it at random sites. It then tried 16 changes to the lowest. Another learned potential relaxed 48 more starts. DFT relaxed 6 of the proposed structures. Its state came from none of those searches' starts, but from a second search or a saddle's descent.", "known_errors": ["Against 9 binding energies of H, O and small molecules on Ru, Rh and Ir, derived from measurements, the mean absolute error was 0.33 eV (29% of the mean size) in rev-vdW-DF2, 0.49 (43%) in r²SCAN+rVV10, 0.33 (29%) in optB88-vdW and 0.29 (25%) in RPBE. In rev-vdW-DF2, all of them were too strong. RPBE's error is mostly that of NH₃ and two alkanes, which it binds too weakly or not at all. In rev-vdW-DF2, 7 differences between them of over 0.2 eV (0.61 on average) were 25% off, and 100% had the right sign. So rev-vdW-DF2 missed our pass mark (0.2 eV and 25%, with differences under 50% off and 85% right in sign). Trends between faces are barely tested. No measured case had a halogen, a precursor or a large ligand, or was on Mo or a compound.", "In all 26 whole reactions that were checked against tabulated enthalpies (of metal halides, carbonyls and RuO₄), all four methods put the way from the gaseous precursor to the film too far uphill, by a mean 1.6 to 1.9 eV a molecule (47% to 57% of the mean size). Their spread doesn't show this error, and how it's shared among the steps is unknown.", "A random 75 early fragments were searched again, about three times as hard and from another seed. In rev-vdW-DF2 that found a state over 0.1 eV lower (3% of a mean formation energy) in 6 of them, by at most 0.8 eV. The larger ones among them had had about 50 to 65 starts on PET-MAD, where later ones have 112."], "first_starts_that_became_something_else_on_PET-MAD": {"Zn* + I*": 11}, "in_rev-vdW-DF2": {"bonded": "Zn to 3 Cu; I to 2 Cu", "bonds_to_the_slab_Å": {"Zn1–Cu(s)": [2.45, 2.5, 2.53], "I2–Cu(s)": [2.7, 2.7]}, "own_bonds_Å": {"Zn1–I2": 3.11}, "bader_charge_e": -0.07, "bader_charges_e": {"Zn1": 0.24, "I2": -0.31}, "work_function_eV": {"clean": 5.02, "with_it": 4.65}, "d_band_centre_of_the_bonded_atoms_when_clean_eV": -2.44, "largest_move_of_a_slab_atom_Å": 0.07, "wavenumbers_cm-1": "17 41 54 66 99 141", "poses_and_their_eV_above_it_on_the_structures_mesh": [["Zn to 3 Cu; I to 2 Cu", 0.0], ["Zn to 3 Cu", 0.15]], "structure_Å": "Zn1 0.00 0.00 1.98; I2 -1.27 -2.81 2.40; Cu(s) -1.32 -0.76 -0.03; Cu(s) 1.29 -0.77 -0.02; Cu(s) -0.02 1.46 0.01; Cu(s) -2.60 -2.99 0.06; Cu(s) 0.01 -3.01 0.03"}, "doubts": ["Some of these results are doubtful; see the notes after them."], "notes_on_the_results": {"doubts": ["In DFT 3 of its 6 starts didn't stay whole, and the lowest of those became Zn* + I*, so this minimum may be a high and short-lived one, whose energy is no guide to how strongly the face binds it."]}, "run_times": ["a search for a fragment's poses with the learned potential PET-MAD (66 atoms): 136 s on 16 vCPUs (Intel Xeon).", "relaxations with a learned potential, and not DFT (66 atoms): 6 s on one shared H100.", "rev-vdW-DF2 relaxation of a slab, 7 runs (64 to 66 atoms): 33 to 247 s each on 16 vCPUs (AMD EPYC, Intel Xeon).", "rev-vdW-DF2 single point on a slab, with a search for lower electronic states, 3 runs (64 to 66 atoms): 22 to 775 s each on 16 vCPUs (AMD EPYC, Intel Xeon).", "r²SCAN+rVV10 single point on a slab, with a search for lower electronic states, 2 runs (64 to 66 atoms): 210 to 243 s each on 16 vCPUs (AMD EPYC, Intel Xeon).", "optB88-vdW single point on a slab, with a search for lower electronic states, 2 runs (64 to 66 atoms): 61 to 73 s each on 16 vCPUs (AMD EPYC, Intel Xeon).", "RPBE single point on a slab, with a search for lower electronic states, 2 runs (64 to 66 atoms): 48 to 50 s each on 16 vCPUs (AMD EPYC).", "rev-vdW-DF2 force constants of an adsorbate by finite differences in the DFT code (66 atoms): 146 s on 16 vCPUs (AMD EPYC)."]}